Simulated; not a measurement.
{"formula": "YHfPt2", "space_group": "P2_1/m", "property": "optical response and colour of a metal", "method": {"name": "r²SCAN", "program": "dft", "known_error": "In our tests on 21 metals, its reflectance near 633 nm missed the measured one by 4 percentage points in the median, but by 19 to 28 in copper, TiN and AuAl₂, and in an earlier test by 38 in VN."}, "notes": ["The spectrum is that of independent particles, without local fields or spin–orbit coupling. The free electrons' damping isn't calculated, but taken as 0.1 eV. The transitions between bands are smeared by 0.1 eV, and their lifetimes, which would smooth peaks and dips, are left out.", "A reflectance is a flat surface's at normal incidence, and the colour is that of its mirror reflection in daylight. They and ε are means over polarisations. The film is free-standing and has that mean ε, and the sunlight is AM1.5G. The sphere is far smaller than the wavelength, and a value for a range is a mean over photon energy.", "The lowest plasmon is taken as the first energy at which ε₁ rises through zero with an ε₂ under 2, or under 5 if that zero is sharp. The strongest peak of energy loss can lie far higher. Over 8 eV ε₁ often grazes zero, so the plasmon can be many eV wide, and another zero could have counted. Its energy hasn't been tested against measurement."], "structure": {"cell": {"a": 5.692, "b": 4.46, "c": 6.834, "beta": 110.15}, "sites": [["Y", "2e", 0.18, 0.25, 0.4037], ["Hf", "2e", 0.6388, 0.25, 0.8933], ["Pt", "2e", 0.117, 0.25, 0.8933], ["Pt", "2e", 0.6306, 0.25, 0.2791]], "relaxed_in": "r²SCAN", "starting_structure": "a calculated one from the Alexandria database"}, "values": {"unscreened_plasma_energy_of_free_electrons_eV": 3.63, "least_unscreened_plasma_energy_over_polarisations_eV": 2.89, "polarisation_of_plasmon_and_onset": "in the direction in which the crystal conducts best", "lowest_plasmon_eV": 13.62, "interband_onset_eV": null, "reflectance_percent": {"450 nm": 42, "550 nm": 56, "633 nm": 59, "650 nm": 58}, "permittivity_at_633_nm": {"ε1": -2.9, "ε2": 22}, "interband_ε2": {"0.5 eV": 57, "0.75 eV": 44, "1 eV": 34, "1.25 eV": 27, "1.5 eV": 23, "2 eV": 21, "3 eV": 9.0, "5 eV": 11}, "plasmonic_quality_−ε1/ε2_at_633_nm": 0.13, "colour_CIELAB": {"L*": 79, "a*": -2, "b*": 13, "C*": 13}, "sunlight_absorbed_by_an_opaque_piece_percent": 44, "daylight_through_a_10_nm_film_percent": 27, "width_of_hyperbolic_range_eV": 0.0, "absorption_of_a_small_sphere_in_water_um2_per_um3": {"400 to 700 nm": 20, "700 to 1350 nm": 5.2}, "mean_interband_ε2_from_800_to_2500_nm": 36}, "ground_state": {"method": "r²SCAN", "program": "dft", "energy_above_hull_meV_per_atom": 71, "magnetic_order": "none"}, "notes_on_the_results": {"notes": ["The free electrons' plasma energy is 3.63 eV (4.1 nearly perpendicular to the bc plane, 3.8 along b and 2.9 at 3° from c). The plasmon is given for light polarised in the direction in which the crystal conducts best. That polarisation's ε₁ first rises through zero at 2.74 eV, but with an ε₂ of 8.7 that is too damped to count as a plasmon. The lowest zero that is sharp, or has little loss, is the plasmon at 13.62 eV.", "Up to 8 eV, the mean ε₂ of the transitions between bands has a local peak of 12 at 4.9 eV. For light polarised in the direction in which the crystal conducts best, the ε₂ of the transitions between bands is already over 1 at 0.3 eV, the lowest energy that is looked at, so no onset is given. A clear window, in which it stays under 1 just above the plasmon, is looked for only where the plasmon lies under 5 eV.", "At 633 nm, by axis, ε is −7.6 + 20i along b, −3.2 + 19i nearly perpendicular to the bc plane and 2.1 + 27i at 3° from c. Depending on the polarisation, the reflectance runs from 56 to 62%, a contrast of 6 points.", "Between 0.5 and 5 eV, a small sphere of it in water absorbs with its most prominent peak at 3.72 eV, where its cross-section for each volume is 31 μm² per μm³ and ε is 1.7 + 8.4i for the polarisation that absorbs most. By 5 eV that cross-section has risen further, to 39. The sphere's plasmon needs ε₁ near −3.5 and a small ε₂.", "From 0.58 eV to 2.02 eV, ε₁ is negative for one polarisation and positive for another, and that is the widest of several such stretches. But to count as hyperbolic it has to be larger in size than ε₂ in both, and no such range is 0.05 eV wide. Within that stretch it comes nearest at 1.08 eV, where ε is −12 + 31i nearly perpendicular to the bc plane and 10 + 25i at 3° from c."]}, "run_times": {"this_property": ["r²SCAN single point with independent-particle optics (8 atoms, 360 k-points, 161 bands, k·p interpolation between the k-points): 2.9 min on 4 vCPUs (AMD EPYC)."]}}